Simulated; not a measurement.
{"formula": "TaVNiIr", "space_group": "Pmmm", "property": "Mössbauer parameters", "of": {"nucleus": "193Ir"}, "method": {"name": "r²SCAN", "program": "dft", "known_error": "These runs use the DFT code's usual PAW data, as the ground state did."}, "notes": ["The hyperfine field rests on the calculated magnetic order, leaves out its orbital and dipolar parts, which can be as large, and isn't given as a value. It has hardly been tested at this nucleus, and may be several times off.", "Spin–orbit coupling is left out, which can move the gradients at and beside Ta and Ir. In our tests it moved some heavy elements' by next to nothing, and Bi's in Bi₂Se₃ by over half.", "The gradients are those of the magnetic state, whose order, uneven filling of the orbitals or slight distortion can give a site a gradient or an asymmetry that the structure's symmetry forbids.", "The remaining notes are on the crystal's structure and ground state.", "r²SCAN can give a metal moments that are too large, or that the real one lacks, and can choose the wrong order."], "values": {"sites": {"Ir": {"isomer_shift_mm_per_s": 1.64, "quadrupole_splitting_mm_per_s": -1.23, "Vzz_1e21_V_per_m2": -7.96, "asymmetry": 0.08, "Vzz_axis": "along b", "contact_hyperfine_field_T": null}}}, "structure": {"cell": {"a": 3.804, "b": 3.792, "c": 3.853}, "sites": [["Ta", "1a", 0, 0, 0], ["V", "1d", 0.5, 0, 0.5], ["Ni", "1f", 0.5, 0.5, 0], ["Ir", "1g", 0, 0.5, 0.5]], "relaxed_in": "r²SCAN", "starting_structure": "a calculated one from the Alexandria database"}, "ground_state": {"method": "r²SCAN", "program": "dft", "energy_above_hull_meV_per_atom": 98, "magnetic_order": "antiferromagnetic"}, "notes_on_the_results": {"notes": ["The parameters are for atoms at rest. Velocities are for the γ ray of 73 keV. The splitting has the sign of eQVzz, for the ground level's tabulated quadrupole moment Q of +751 mb (Stone, IAEA, INDC(NDS)-0833, 2021).", "At Ir the calculation gives a contact hyperfine field of zero.", "By Löwdin's projections in the DFT code, Ir's d orbitals hold 7.96 electrons, and dxy + dx²−y² − (dxz + dyz)/2 − dz² is +0.02, with z along the axis of Vzz. These counts move charge from anions to cations, so they compare only between sites with like neighbours, and to about 0.03 electron. A positive imbalance makes Vzz more positive, but uneven p orbitals, which aren't counted, often outweigh it.", "The isomer shift is against Ir metal, from the density at the nucleus by a straight line that is fitted to the measured shifts of 7 sites. So few sites make the known error itself unsure, and five of them are complex ions, which we calculated in salts of our own choice."]}, "run_times": {"this_property": ["r²SCAN single point with electric field gradients (8 atoms, 3,564 k-points, spin-polarised): 73 s on 16 vCPUs (Intel Xeon).", "r²SCAN single point with electric field gradients on a coarser k-mesh as a check (8 atoms, 1,728 k-points, spin-polarised): 76 s on 16 vCPUs (Intel Xeon).", "r²SCAN single point (8 atoms, 2,560 k-points, spin-polarised): 97 s on 16 vCPUs (Intel Xeon).", "Together these used 66 vCPU-minutes."]}}